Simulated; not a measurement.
{"formula": "Y8As3TeSe4", "space_group": "R-3m", "property": "electric field gradients and quadrupole couplings", "method": {"name": "r²SCAN+rVV10", "program": "dft", "known_error": "In our tests on 74 crystals, 83 quadrupole couplings of various elements lay typically 10% from the measured ones, and within 25% four times in five, though small ones can be far off."}, "notes": ["The gradients are for atoms at rest. Vzz is the tensor's principal value of largest size. A coupling is the size of eQVzz/h, for the isotope's tabulated quadrupole moment Q (Stone, IAEA, INDC(NDS)-0833, 2021). A site's number counts its element's sites in the structure's order.", "Spin–orbit coupling is left out, which can move the gradients at and beside Te. In our tests it moved some heavy elements' by next to nothing, and Bi's in Bi₂Se₃ by over half."], "caution": "Some of these results are doubtful; see the notes after them.", "values": {"sites": {"Y1": {"Vzz_1e21_V_per_m2": 0.26, "asymmetry": 0.0}, "Y2": {"Vzz_1e21_V_per_m2": 0.88, "asymmetry": 0.56}, "As": {"Vzz_1e21_V_per_m2": 0.84, "asymmetry": 0.8, "Vzz_axis": "along c", "isotope": "75As", "quadrupole_coupling_size_MHz": 6.3, "highest_NQR_line_MHz": 3.47}, "Te": {"Vzz_1e21_V_per_m2": 1.28, "asymmetry": 0.0}, "Se1": {"Vzz_1e21_V_per_m2": -1.39, "asymmetry": 0.0}, "Se2": {"Vzz_1e21_V_per_m2": -1.6, "asymmetry": 0.68}}}, "structure": {"cell": {"a": 8.253, "c": 20.071}, "sites": [["Y", "6c", 0, 0, 0.2458], ["Y", "18h", 0.1572, 0.8428, 0.084], ["As", "9d", 0.5, 0, 0.5], ["Te", "3b", 0, 0, 0.5], ["Se", "3a", 0, 0, 0], ["Se", "9e", 0.5, 0, 0]], "relaxed_in": "r²SCAN+rVV10", "starting_structure": "a calculated one from the Alexandria database"}, "ground_state": {"method": "r²SCAN+rVV10", "program": "dft", "energy_above_hull_meV_per_atom": 22, "magnetic_order": "none"}, "notes_on_the_results": {"notes": ["At As, a coarser mesh of k-points changes the gradient by 20%.", "By Löwdin's projections, As's p orbital along the axis of Vzz holds 1.36 electrons, and the two across it 1.35 each on average. These counts move charge from anions to cations, so they compare only between sites with like neighbours, and to about 0.03 electron. In our tests an imbalance of under 0.2 electron followed the gradient poorly.", "At Y1, Y2, Te, Se1 and Se2, a coarser mesh of k-points may change the gradient by up to a quarter, or by 0.04 × 10²¹ V/m² where it is small."]}, "run_times": {"this_property": ["r²SCAN+rVV10 single point with electric field gradients, 2 runs (16 atoms): 17 s (6×6×6 k-mesh) and 26 s (8×8×8 k-mesh) on 16 vCPUs (AMD EPYC).", "r²SCAN+rVV10 single point (16 atoms, 8×8×8 k-mesh): 37 s on 16 vCPUs (AMD EPYC).", "Together these used 21 vCPU-minutes."]}}